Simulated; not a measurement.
{"step": "CH3CH2CH2* → CH3CHCH2* + H*", "face": "NiSi(010)", "about": "Part of a network of reactions for the thermal atomic layer deposition of NiSi on itself. The slab was cut from the crystal at rev-vdW-DF2's lattice (a = 5.156, b = 3.364, c = 5.600 Å), and is 6.7 Å thick, with its lowest 40% of atoms held and Ni and Si outermost. In rev-vdW-DF2 its surface energy is 16% above that of the lowest face that was tried, (111), at chemical potentials midway between those of the film's equilibria with its two neighbouring solids. In rev-vdW-DF2's tests of this slab with Cl, CO and an adatom, a finer k-mesh than the energies' moved an energy of adsorption by up to 0.01 eV (0.9%), a wider cell (where the site was the same) by 0.05 eV (3.9%), and more held layers by 0.03 eV (2.3%), where the percentages are of those energies' mean size. Large adsorbates in the wide cell also shift the top atoms sideways, by up to 0.5 Å, which those tests don't cover. ", "method": "Plane-wave PAW DFT in our DFT code. rev-vdW-DF2 made the structures and vibrations, from starts that learned potentials proposed, and r²SCAN+rVV10, optB88-vdW and RPBE are single points on those structures. optB88-vdW is close kin to rev-vdW-DF2, so their agreement shows little, and RPBE has no dispersion, so it binds large fragments too weakly. A star marks what is adsorbed. Each fragment is alone in its cell on a clean face, where a film that grows is crowded and rough. Energies are electronic, with no zero-point energy unless they say so. The slab is Ni40Si40, with its lowest 32 atoms held, in a cell of 1.16 nm² by 25 Å, with a dipole correction. Its k-mesh is 2×2 shifted for structures and 3×3 shifted for energies, which are extrapolated from a Gaussian smearing of 0.2 eV. Each energy had a search for lower electronic states. rev-vdW-DF2's also tested for a magnet, and the other methods have spin only where it found one. Wavenumbers are with the slab held still, so by the reduced mass the stretch of a bond to one of its atoms is too low, by up to about half where that atom is much the lighter. Reactants and products are each at their lowest found, and apart, from runs that aren't among those timed here. Atoms count as bonded within 1.22 times the sum of their covalent radii plus 0.1 Å, and hollows of different stacking aren't told apart.", "search": "The learned potential PET-MAD began 18 scans and 40 guesses with the bonds half made, and refined the lowest, which it also tried at 24 other places. Another learned potential climbed from 32 copies of the lowest tops. DFT tried 4 of the lowest paths, and a lower one may exist. Moves between sites and conformers are taken to be faster than the step. One calculator jumped between all these structures, which is the likely cause of any warning on its trajectory's energy.", "known_errors": ["Against 15 barriers of small molecules on Ru, Rh, Ir and NiAl, derived from measurements (three are those of functionals that match molecular beams, one of them RPBE), the mean absolute error was 0.41 eV (46% of the mean size) in rev-vdW-DF2, 0.50 (55%) in r²SCAN+rVV10, 0.35 (39%) in optB88-vdW and 0.16 (18%) in RPBE. On average rev-vdW-DF2 put the 7 from the gas 0.56 eV (77%) too low, the 5 splittings on the surface 0.29 eV (31%) too low and the 3 recombinations 0.28 eV (22%) too high. In rev-vdW-DF2, 29 differences between them of over 0.2 eV (0.87 on average) were 58% off, and 86% had the right sign. So rev-vdW-DF2 missed our pass mark (0.2 eV and 25%, with differences under 50% off and 85% right in sign). RPBE met it. Trends between faces are barely tested. No measured case had a halogen, a precursor or a large ligand, or was on Mo or a silicide.", "A random 162 steps were searched again on PET-MAD alone, about three times as hard and from another seed. In rev-vdW-DF2 its top was over 0.1 eV lower (about 14% of a typical barrier) in 24, and that much higher in 11. Only 10 of the lower ones were converged saddles that lead to the products, and those were at most 0.5 eV lower.", "As a test of the program alone, VASP made r²SCAN+rVV10 single points on the same structures for 1099 steps of smaller fragments without spin. Its barriers differed from our DFT code's by a mean 0.004 eV (0.6% of their mean size), and by at most 0.03."], "outcome": "The top is a saddle that was converged on DFT's forces, with a negative curvature along its mode. DFT relaxations from its two sides gave the structures before and after it. Those could stop at 0.05 eV/Å, so either may be a shelf and no true minimum.", "top_above_the_reactants_eV": {"rev-vdW-DF2": 1.21, "r²SCAN+rVV10": 1.27, "optB88-vdW": 1.21, "RPBE": 1.29, "range": "0.08 eV, 6% of their mean size (0.06 eV without RPBE)"}, "reaction_energy_eV": {"rev-vdW-DF2": -0.44, "r²SCAN+rVV10": -0.62, "optB88-vdW": -0.41, "RPBE": -0.28, "range": "0.34 eV, 78% of their mean size (0.21 eV without RPBE)", "signs": "agree"}, "rates": {"about": "By transition-state theory, at kT/h over the highest in free energy of the top and the two sides, with no tunnelling, diffusion or count of equivalent paths. Where two fragments meet, a constant is per site, and is to be multiplied by both coverages. The adsorbate's atoms vibrate harmonically on a rigid slab, with imaginary modes and those under 50 cm⁻¹ raised to that, which understates the entropy of what is loosely bound.", "°C": [200, 300, 400], "forward": {"rev-vdW-DF2_zero_point_change_to_the_top_eV": -0.16, "rev-vdW-DF2_prefactor_over_the_top_at_300_°C_per_s": "1.0e+13", "log10_rate_constant_per_s": {"rev-vdW-DF2": [1.7, 3.8, 5.2], "r²SCAN+rVV10": [1.1, 3.3, 4.8], "optB88-vdW": [1.7, 3.8, 5.2], "RPBE": [0.9, 3.1, 4.7], "range": [0.8, 0.7, 0.5], "range_without_RPBE": [0.6, 0.5, 0.4]}}, "backward": {"rev-vdW-DF2_zero_point_change_to_the_top_eV": -0.06, "rev-vdW-DF2_prefactor_over_the_top_at_300_°C_per_s": "4.9e+13", "log10_rate_constant_per_s": {"rev-vdW-DF2": [-3.3, -0.2, 1.9], "r²SCAN+rVV10": [-5.8, -2.3, 0.1], "optB88-vdW": [-3.1, -0.1, 2.1], "RPBE": [-2.4, 0.5, 2.5], "range": [3.4, 2.8, 2.4], "range_without_RPBE": [2.7, 2.2, 2.0]}}}, "in_rev-vdW-DF2": {"apart": {"CH3CH2CH2*": "C to 1 Si", "CH3CHCH2*": "C to 1 Si (×2)", "H*": "H to 1 Si"}, "along_the_path": {"before": {"eV_against_the_top_on_the_structures_mesh": -1.01, "parting_C4–H6_Å": 1.11, "bonded": "C to 1 Si"}, "top": {"eV_against_the_top_on_the_structures_mesh": 0.0, "parting_C4–H6_Å": 2.01, "bonded": "C to 1 Si; H to 1 Si"}, "after": {"eV_against_the_top_on_the_structures_mesh": -0.12, "parting_C4–H6_Å": 2.86, "bonded": "H to 1 Si"}}, "at_the_top": {"bonds_to_the_slab_Å": {"C1–Si(s)": [2.16], "H6–Si(s)": [1.53]}, "own_bonds_Å": {"C1–C4": 1.4, "C4–C7": 1.48}, "bader_charge_e": -0.68, "bader_charges_e": {"C1": -0.34, "C4": -0.01, "C7": 0.01}, "work_function_eV": {"clean": 5.01, "with_it": 4.21}, "largest_move_of_a_slab_atom_Å": 0.14, "wavenumbers_cm-1": "194i 74 90 112 144 158 358 402 453 654 674 840 879 928 967 978 1162 1209 1328 1364 1394 1402 1463 1815 2852 2920 2959 3001 3051 3071", "structure_Å": "C1 0.00 0.00 2.13; H2 0.38 -1.03 2.07; H3 -1.05 0.07 2.43; C4 0.87 0.94 2.71; H5 0.43 1.83 3.17; H6 1.12 2.42 1.37; C7 2.31 0.69 2.93; H8 2.44 0.17 3.89; H9 2.73 0.02 2.15; H10 2.91 1.61 2.95; Si(s) -0.40 0.25 0.03; Si(s) 1.78 2.82 0.05"}}, "run_times": ["a search for a fragment's poses with the learned potential PET-MAD (90 atoms): 494 s on 16 vCPUs (AMD EPYC).", "a search for a step's saddles with the learned potential PET-MAD (90 atoms): 972 s on 16 vCPUs (AMD EPYC).", "rev-vdW-DF2 search for a saddle and its ends in our DFT code, with the learned potential PET-MAD choosing the steps, 2 runs (90 atoms): 725 to 886 s each on 16 vCPUs (AMD EPYC, Intel Xeon).", "rev-vdW-DF2 relaxation of a slab in our DFT code (80 atoms): 40 s on 16 vCPUs (Intel Xeon).", "rev-vdW-DF2 single point on a slab in our DFT code, with a search for lower electronic states, 3 runs (80 to 90 atoms): 38 to 551 s each on 16 vCPUs (Intel Xeon).", "r²SCAN+rVV10 single point on a slab in our DFT code, with a search for lower electronic states, 2 runs (80 to 90 atoms): 289 to 477 s each on 16 vCPUs (Intel Xeon).", "optB88-vdW single point on a slab in our DFT code, with a search for lower electronic states, 2 runs (80 to 90 atoms): 35 to 67 s each on 16 vCPUs (AMD EPYC, Intel Xeon).", "RPBE single point on a slab in our DFT code, with a search for lower electronic states, 2 runs (80 to 90 atoms): 28 to 63 s each on 16 vCPUs (AMD EPYC).", "searches for saddles and their ends with a learned potential, and not DFT (90 atoms): 33 s on one shared H100.", "rev-vdW-DF2 force constants of an adsorbate by finite differences in our DFT code, 2 runs (90 atoms): 776 to 820 s each on 16 vCPUs (Intel Xeon)."]}